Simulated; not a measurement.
{"formula": "NiIrSe4", "space_group": "C2/m", "property": "Bader charges", "method": {"name": "r²SCAN+rVV10, with Bader's analysis of the density", "program": "our DFT code", "known_error": "In our tests on over 100 crystals, our DFT code's and VASP's mean charges of an element differed by 0.01 e in the median, and by about 0.3 e at most, in perchlorates, where our DFT code's match a calculation with all the electrons."}, "notes": ["Sites are numbered by element in the order of the structure's list, and are given only where an element's atoms differ by 0.05 e or more.", "A Bader charge is not an oxidation state: in a salt it's usually smaller, and in an alloy it also counts how the atoms share the space.", "Our own script averages the atoms' charges, and gives any maximum of the density on a bond between two like atoms of a non-metal or metalloid to those atoms.", "Electrons between the atoms, as in an electride, count as an atom's unless the density has a maximum there.", "The values leave out spin–orbit coupling."], "structure": {"cell": {"a": 11.828, "b": 3.63, "c": 6.268, "beta": 121.74}, "sites": [["Ni", "2a", 0, 0, 0], ["Ir", "2d", 0, 0.5, 0.5], ["Se", "4i", 0.1265, 0, 0.7981], ["Se", "4i", 0.3785, 0, 0.7217]], "relaxed_in": "r²SCAN+rVV10", "starting_structure": "a calculated one from the Alexandria database"}, "values": {"mean_charges_e": {"Ni": 0.49, "Ir": 0.24, "Se": -0.18}, "charges_of_unlike_sites_e": {"Se1": -0.16, "Se2": -0.21}, "mean_basin_volumes_Å3": {"Ni": 10.7, "Ir": 17.1, "Se": 21.7}}, "ground_state": {"method": "r²SCAN+rVV10", "program": "our DFT code", "energy_above_hull_meV_per_atom": 39, "magnetic_order": "none"}, "run_times": {"this_property": ["Our DFT code, r²SCAN+rVV10 single point with Bader charges (6 atoms, 864 k-points): 10 s on 16 vCPUs (Intel Xeon)."]}}